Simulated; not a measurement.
{"formula": "Pb2O3", "space_group": "R-3", "property": "lattice thermal conductivity", "of": {"temperature_K": 300}, "method": {"name": "the phonons' Boltzmann equation with three-phonon, four-phonon and isotope scattering, and wave-like tunnelling between branches, on forces from r²SCAN+rVV10", "program": "The DFT code, phono3py 4.13 and FourPhonon 1.3, with our own scripts for the force constants", "known_error": "In our test of r²SCAN+rVV10 near 300 K on 14 crystals of layers or chains, and none of molecules, it was typically a factor of 1.4 from the measured value, and mostly too high."}, "notes": ["The conductivity is a mean over directions, for the perfect lattice as it is at 0 K, whether or not that survives to this temperature.", "The force constants were fitted to the forces in 142 randomly displaced supercells, with Born charges found by perturbation theory with r²SCAN.", "Across weak bonds the value is the least sure: in three layered crystals, other random supercells moved it by 11 to 24%, and the ratio of the best direction to the worst by up to 37%.", "The strongest bonds set the cubic forces' share, which says little of a loosely held atom.", "The carriers' medians are weighted by the heat that each mode carries, and that of the free path needn't be the product of the other two. These medians follow whichever modes still carry the heat, so more scattering can raise them.", "The carriers' speed along a direction is only its part that way, and the figures that name no direction are of the mean.", "Branches are counted from the lowest at each wavevector.", "The phonons' mesh has 1,089 wavevectors, and a listed mode's share of the heat is that of all its equivalent wavevectors together. The modes nearest Γ also stand for the longer waves that the mesh misses, so their shares, and those of the lowest frequencies, depend on the mesh.", "Tunnelling between branches is in the conductivity, and is left out of the shares of the heat and of the medians.", "An element's sites are numbered in the order in which the structure lists them.", "Wavevectors q are in the reciprocal axes of the conventional cell.", "The vibrations are calculated without spin–orbit coupling, which can shift them with such heavy atoms.", "The remaining notes are on the crystal's structure and ground state.", "The gap in r²SCAN+rVV10 is typically 20 to 30% too narrow, by our tests."], "caution": "The crystal's structure or ground state is in some doubt; see the notes after the results.", "values": {"conductivity_W_per_m_K": 3.6, "conductivity_by_axis_W_per_m_K": {"a": 4.6, "b": 4.6, "c": 1.4}, "isotopically_pure_conductivity_W_per_m_K": 3.6, "conductivity_in_100_nm_grains_W_per_m_K": 2.4, "conductivity_by_axis_within_one_100_nm_grain_W_per_m_K": {"a": 3.1, "b": 3.1, "c": 1.1}, "frequency_below_which_heat_is_carried_in_100_nm_grains_cm-1": {"50%": 43, "90%": 205}, "percent_of_heat_by_the_lowest_three_branches_in_100_nm_grains": 68, "lattice_thermal_diffusivity_mm2_per_s": 1.7, "isochoric_heat_capacity_MJ_per_m3_K": 2.1, "heat_carriers": {"median_free_path_nm": 37, "median_speed_km_per_s": 1.7, "median_lifetime_ps": 19, "percent_of_heat_capacity_that_carries_half_the_heat": 1.0}, "heat_carriers_along_the_best_direction": {"median_speed_km_per_s": 1.4, "median_lifetime_ps": 19, "percent_of_heat_capacity_that_carries_half_the_heat": 0.62}, "heat_carriers_along_the_worst_direction": {"median_speed_km_per_s": 0.82, "median_lifetime_ps": 18, "percent_of_heat_capacity_that_carries_half_the_heat": 0.81}, "frequency_below_which_heat_is_carried_cm-1": {"50%": 33, "90%": 113}, "percent_of_heat_by_frequency_cm-1": {"0 to 50": 72, "50 to 100": 16, "100 to 150": 4, "150 to 200": 1, "200 to 250": 1, "250 to 300": 1, "over 300": 5}, "percent_of_heat_by_branch": {"1": 18, "2": 30, "3": 31, "4": 2, "5": 2, "6": 2, "7 to 30": 15}, "modes_that_carry_the_most_heat": [{"branch": 3, "at": "q = (1/11, 0, 0)", "equivalent_wavevectors": 6, "frequency_cm-1": 24, "speed_km_per_s": 3.9, "lifetime_ps": 90, "percent_of_heat": 9.8}, {"branch": 2, "at": "q = (1/11, 0, 0)", "equivalent_wavevectors": 6, "frequency_cm-1": 12, "speed_km_per_s": 2.1, "lifetime_ps": 120, "percent_of_heat": 3.7}, {"branch": 3, "at": "q = (0, 1/11, 1/3)", "equivalent_wavevectors": 6, "frequency_cm-1": 27, "speed_km_per_s": 3.3, "lifetime_ps": 39, "percent_of_heat": 2.9}, {"branch": 3, "at": "q = (1/11, 0, 1/3)", "equivalent_wavevectors": 6, "frequency_cm-1": 29, "speed_km_per_s": 3.5, "lifetime_ps": 34, "percent_of_heat": 2.7}, {"branch": 1, "at": "q = (1/11, 0, 0)", "equivalent_wavevectors": 6, "frequency_cm-1": 9, "speed_km_per_s": 1.6, "lifetime_ps": 110, "percent_of_heat": 2.2}, {"branch": 3, "at": "q = (1/11, 1/11, 0)", "equivalent_wavevectors": 6, "frequency_cm-1": 41, "speed_km_per_s": 3.6, "lifetime_ps": 30, "percent_of_heat": 2.1}, {"branch": 2, "at": "q = (0, 1/11, 1/3)", "equivalent_wavevectors": 6, "frequency_cm-1": 17, "speed_km_per_s": 2.1, "lifetime_ps": 68, "percent_of_heat": 2.0}, {"branch": 2, "at": "q = (1/11, 0, 1/3)", "equivalent_wavevectors": 6, "frequency_cm-1": 14, "speed_km_per_s": 1.7, "lifetime_ps": 71, "percent_of_heat": 1.4}], "heat_capacity_weighted_anharmonic_linewidth_percent_of_frequency": 2.5, "cubic_forces_at_classical_thermal_displacements_percent_of_harmonic": 18, "four_phonon_percent_of_heat_carrying_phonons_scattering": 5, "tunnelling_percent_of_conductivity": 7}, "structure": {"cell": {"a": 5.712, "c": 17.947}, "sites": [["Pb", "6c", 0, 0, 0.1242], ["Pb", "6c", 0, 0, 0.3381], ["O", "18f", 0.0082, 0.3648, 0.9338]], "relaxed_in": "r²SCAN+rVV10", "starting_structure": "a calculated one from the Open Quantum Materials Database"}, "ground_state": {"method": "r²SCAN+rVV10", "program": "dft", "energy_above_hull_meV_per_atom": 38, "magnetic_order": "none"}, "notes_on_the_results": {"notes": ["The conductivity would be 6% higher without four-phonon scattering, and 2% lower in the relaxation-time approximation.", "Our own correction for the longest sound waves, which phono3py's mesh samples poorly, gives 11% of the conductivity.", "The grains' walls are taken to scatter every phonon. The conductivity in grains includes 0.25 W/(m K) of tunnelling, which was calculated again with the walls' scattering added to the modes' widths. The values by axis within one grain include tunnelling.", "Tunnelling isn't calculated again for the mean values without four-phonon scattering and with one isotope of each element, but is held at 0.25 W/(m K).", "By the fitted force constants, the lowest optical mode at Γ is 79 cm⁻¹, moving the atoms mostly along c, with 97% of its kinetic energy on Pb (64% on Pb2 and 33% on Pb1); and the lowest mode of the waves that double the cell, at q = (0, 0, 3/2), is 34 cm⁻¹, moving the atoms mostly along c, with 85% of its kinetic energy on Pb (43% on Pb2 and 43% on Pb1) and 15% on O. Under 40 cm⁻¹ the fit can be off by tens of cm⁻¹, and can hide a weak instability. A mode can be low because its atoms are heavy, so these shares needn't show which atom is held most loosely.", "A separate calculation of its harmonic spectrum, by frozen waves, found no imaginary mode at its own wavevectors.", "The remaining notes are on the crystal's structure and ground state.", "The crystal lies 38 meV per atom above another structure of this formula, one from the Materials Project in space group P2_1/c."]}, "run_times": {"this_property": ["Drawing of randomly displaced supercells: 1 s on 4 vCPUs (AMD EPYC).", "r²SCAN+rVV10 single point, 118 runs: from 5 s (30 atoms, 18 k-points) to 24 s (50 atoms, 3×3×3 k-mesh) on 16 vCPUs (AMD EPYC), summing to 22 min.", "r²SCAN+rVV10 single point, 28 runs (30 atoms): from 16 s (9 k-points) to 21 s (12 k-points) on 4 vCPUs (AMD EPYC), summing to 8.7 min.", "r²SCAN DFPT permittivity and Born charges with their ground state (10 atoms, 98 k-points, further k-points of its own for the field's response): 18 s on 16 vCPUs (AMD EPYC).", "phono3py and FourPhonon, phonon Boltzmann transport with three-phonon scattering and randomly sampled four-phonon processes, after a fit of force constants to given forces (10 atoms, 1,089 three-phonon q-points): 4.1 min on 16 vCPUs (Intel Xeon).", "Together these used 7.5 vCPU-hours."]}}